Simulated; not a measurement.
{"formula": "HfZr3O8", "space_group": "P-1", "property": "Seebeck coefficient against doping and temperature", "of": {"carriers": "electrons"}, "method": {"name": "Boltzmann equation at a constant relaxation time, on r²SCAN's bands with spin–orbit coupling", "program": "The DFT code and BoltzTraP2 26.3.1", "known_error": "In our only tests with gaps over 1 eV in r²SCAN, on three oxides and TiCoSb, whose gaps reach 2.2 eV, it fell short of all 14 measured coefficients, typically by a third. Our checks add no k-points between the lines that a note describes, so a value can occasionally be off by several times what they show, above all where many bands cross near an edge, as in a supercell."}, "notes": ["Each mass is that of one parabolic band with as many electrons and the same conductivity or Seebeck coefficient.", "The values without an axis are for grains of all orientations side by side. In so low a symmetry the axes are the conductivity's principal ones, which are found anew at each doping and temperature.", "While one sign of carrier conducts, the coefficient depends on how the relaxation time changes with energy, and not on its length. The second set of values has scattering in proportion to the density of states, which in doped crystals missed measurements by more, nearly always falling short, and sometimes had the wrong sign.", "Doping only moves the Fermi level in the static crystal's bands, which is crude at 10²¹ per cm³. Phonon drag and polarons are left out, and whether the crystal can be so doped or so heated isn't calculated.", "The remaining notes are on the crystal's structure and ground state.", "The gap in r²SCAN is typically 20 to 30% too narrow, by our tests."], "caution": "Some of these results are doubtful; see the notes after them.", "values": {"net_doping_per_cm3": [1e+18, 1e+19, 1e+20, 1e+21], "seebeck_coefficient_microvolt_per_K": {"300 K": [-612, -414, -222, -70], "600 K": [-700, -501, -305, -128], "900 K": [-751, -553, -356, -170]}, "seebeck_coefficient_with_scattering_by_density_of_states_microvolt_per_K": {"300 K": [-565, -368, -177, -35], "600 K": [-648, -450, -254, -84], "900 K": [-698, -500, -303, -120]}, "seebeck_coefficient_by_axis_microvolt_per_K": {"best conducting": {"300 K": [-615, -417, -225, -77], "600 K": [-706, -507, -312, -134], "900 K": [-755, -556, -359, -171]}, "second": {"300 K": [-599, -402, -209, -53], "600 K": [-680, -482, -285, -108], "900 K": [-730, -532, -335, -151]}, "third": {"300 K": [-651, -452, -257, -81], "600 K": [-734, -536, -338, -153], "900 K": [-788, -590, -392, -203]}}, "conductivity_over_relaxation_time_1e18_per_ohm_m_s": {"300 K": [0.016, 0.16, 1.5, 13], "600 K": [0.013, 0.13, 1.3, 11], "900 K": [0.012, 0.12, 1.1, 10]}, "conductivity_over_relaxation_time_by_axis_1e18_per_ohm_m_s": {"best conducting": {"300 K": [0.024, 0.24, 2.4, 21], "600 K": [0.022, 0.22, 2.1, 20], "900 K": [0.019, 0.19, 1.9, 18]}, "second": {"300 K": [0.019, 0.19, 1.8, 13], "600 K": [0.014, 0.14, 1.4, 11], "900 K": [0.011, 0.11, 1.1, 9.0]}, "third": {"300 K": [0.0037, 0.038, 0.39, 4.5], "600 K": [0.0043, 0.043, 0.43, 4.4], "900 K": [0.0044, 0.044, 0.44, 4.4]}}, "fermi_level_above_the_conduction_band_bottom_eV": {"300 K": [-0.12, -0.06, 0.01, 0.12], "600 K": [-0.3, -0.18, -0.06, 0.11], "900 K": [-0.5, -0.32, -0.14, 0.07]}, "conductivity_mass_in_electron_masses": {"300 K": [1.8, 1.8, 1.9, 2.2], "600 K": [2.1, 2.1, 2.1, 2.5], "900 K": [2.4, 2.4, 2.5, 2.7]}, "seebeck_mass_in_electron_masses": {"300 K": [2.5, 2.5, 2.5, 2.4], "600 K": [2.5, 2.5, 2.5, 2.5], "900 K": [2.5, 2.5, 2.5, 2.4]}, "highest_power_factor_over_relaxation_time_1e10_W_per_m_K2_s": {"300 K": 8.6, "600 K": 19, "900 K": 30}, "doping_at_that_power_factor_per_cm3": {"300 K": 3e+20, "600 K": 7e+20, "900 K": 1e+21}, "seebeck_coefficient_at_that_power_factor_microvolt_per_K": {"300 K": -144, "600 K": -157, "900 K": -170}, "gap_of_these_bands_eV": 4.23}, "structure": {"cell": {"a": 5.144, "b": 5.322, "c": 10.43, "alpha": 89.94, "beta": 89.92, "gamma": 80.59}, "sites": [["Hf", "2i", 0.2236, 0.2091, 0.2291], ["Zr", "2i", 0.2233, 0.2091, 0.7292], ["Zr", "2i", 0.2245, 0.7098, 0.021], ["Zr", "2i", 0.224, 0.7095, 0.5214], ["O", "2i", 0.0488, 0.9766, 0.8782], ["O", "2i", 0.0497, 0.4786, 0.8709], ["O", "2i", 0.052, 0.9795, 0.3781], ["O", "2i", 0.0527, 0.4774, 0.3706], ["O", "2i", 0.4295, 0.3435, 0.583], ["O", "2i", 0.4305, 0.3447, 0.0842], ["O", "2i", 0.4308, 0.8467, 0.1667], ["O", "2i", 0.4322, 0.8427, 0.6669]], "relaxed_in": "r²SCAN", "starting_structure": "an ordered model of a disordered alloy, made by putting other elements into a structure from the Materials Project or the Crystallography Open Database and relaxing it with the learned potential PET-OMat"}, "ground_state": {"method": "r²SCAN", "program": "dft", "energy_above_hull_meV_per_atom": 0, "magnetic_order": "none"}, "notes_on_the_results": {"notes": ["The bands have a gap of 4.23 eV, against a gap of 4.23 eV without spin–orbit coupling.", "Within 0.3 eV of their bottom, the conduction bands have minima at the zone-boundary point k = (0.5, 0, 0) (one valley) and at a point near k = (0.4, −0.32, 0.5) (2 valleys, 0.19 eV higher). Here k is in the reciprocal axes of the conventional cell. Valleys with a barrier of under 15 meV between them count as one. Where two bands cross, the interpolation can make the crossing look like a valley.", "The sums count the calculated bands' states within 1.2 eV of the band edges, with BoltzTraP2's limit on the Fermi function's argument (fd._FD_XMAX) set to 60. For the second set, our script finds the mean squared velocity at each energy in bins of 0.005 meV, on up to eight randomly shifted k-meshes.", "BoltzTraP2 interpolated the bands from 890 k-points that symmetry leaves distinct, and misses further points near the edges by about 1 meV. The crystal's lattice planes lie up to 10.4 Å apart, so each k-point near a band edge was put on a line of 12 across the zone, at right angles to those planes. As a check, the sums were repeated with lines of half as many, and with a Fourier series that is smoother from one line to the next, each time with other random shifts. That changes the given tables of Seebeck coefficients and conductivities by 4% or less, with a coefficient's size taken as at least 86 μV/K and at most 500.", "The highest power factor is sought among the dopings of 10¹⁷ to 10²¹ per cm³ that give the coefficient the carriers' own sign, and leave the Fermi level within 0.5 eV of the gap. At 900 K it is still rising at one of those limits."]}, "run_times": {"this_property": ["r²SCAN+SOC single point with band energies, 7 runs (24 atoms, 40 k-points): from 60 s (bands at 74 k-points) to 3.0 min (bands at 141 k-points) on 16 vCPUs, summing to 11 min.", "BoltzTraP2, band interpolation and Boltzmann transport, 3 runs (24 atoms, 22 bands): from 34 s (446 irreducible k-points) to 48 s (890 irreducible k-points) on 4 vCPUs (AMD EPYC), summing to 2.0 min.", "BoltzTraP2, band interpolation and search for valleys (24 atoms, 22 bands, 334 irreducible k-points): 3 s on 4 vCPUs (AMD EPYC).", "Together these used 3.0 vCPU-hours."]}}